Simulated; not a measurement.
{"formula": "BaSrO2", "space_group": "R-3m", "property": "lattice thermal conductivity", "of": {"temperature_K": 600}, "method": {"name": "the phonons' Boltzmann equation with three-phonon, four-phonon and isotope scattering, and wave-like tunnelling between branches, on forces from r²SCAN", "program": "The DFT code, phono3py 4.13 and FourPhonon 1.3, with our own scripts for the force constants", "known_error": "In our tests near 300 K, some in PBEsol, crystals that were too anharmonic for this method or had imaginary modes came out at 0.3 to 4 times the measured value."}, "notes": ["Ba and Sr are ordered here on sites with like surroundings, over which a real sample may mix them at random. The conductivity is the ordered model's. Scattering by disorder is left out, so the disordered alloy's may be several times lower, above all where it mixes unlike masses.", "Wavevectors q are in the reciprocal axes of the conventional cell.", "The remaining notes are on the crystal's structure and ground state.", "The gap in r²SCAN is typically 20 to 30% too narrow, by our tests."], "caution": "Some of these results are doubtful; see the notes after them.", "structure": {"cell": {"a": 3.775, "c": 18.621}, "sites": [["Ba", "3a", 0, 0, 0], ["Sr", "3b", 0, 0, 0.5], ["O", "6c", 0, 0, 0.2448]], "relaxed_in": "r²SCAN", "starting_structure": "a calculated one from the Materials Project"}, "values": {"conductivity_W_per_m_K": null}, "ground_state": {"method": "r²SCAN", "program": "dft", "energy_above_hull_meV_per_atom": 23, "magnetic_order": "none"}, "notes_on_the_results": {"notes": ["The conductivity isn't settled, since at 600 K the calculated widths of its phonons are on average 11.3% of their frequencies, and we trust this perturbation theory only up to 8%. The fitted force constants give no imaginary phonon.", "The solution itself came to 1.94 W/(m K), as a mean over directions. That and the figures below may be far off, and count as no values. In our tests, crystals that were too anharmonic mostly came out at 0.4 to 0.9 times their measured conductivities, but CuI at 4 times. The force constants were fitted to the forces in 108 randomly displaced supercells, with Born charges found by perturbation theory with r²SCAN.", "By direction, the solution came to 1.93 W/(m K) in the plane of a and b, and 1.97 along c.", "The heat capacity is 2.12 MJ/(m³ K). In displacements as large as classical thermal motion's, the cubic forces are 25% of the harmonic ones. The strongest bonds set that figure, which says little of a loosely held atom. Over all the modes, most of which carry little heat, the phonons' widths are on average 11.3% of their frequencies. Four-phonon collisions make 21% of the scattering of those that carry the heat.", "Half of the heat is carried by phonons below 67 cm⁻¹, and nine tenths below 298, in a spectrum that reaches 438. Half is carried by free paths of over 5.1 nm, in modes that hold 2.2% of the heat capacity. Half is carried by phonons that are faster than 2.5 km/s, and half by those that live longer than 2.1 ps. These medians follow whichever modes still carry the heat, so more scattering can raise them.", "By frequency, in steps of 50 cm⁻¹ from zero, the shares of the heat are 37, 30, 15, 3, 3, 2, 3 and 5%, with 1% above 400. By branch, counted from the lowest at each wavevector, the first 6 carry 16, 27, 24, 9, 6 and 2%, and the other 6 together 16%.", "These are the 8 modes with the largest shares of the heat on this mesh of 3,249 wavevectors, each with its number of equivalent wavevectors, its frequency, speed and lifetime, and their joint share: branch 3 at q = (1/19, 0, 0), ×6, 26 cm⁻¹, 4.9 km/s, 15 ps, 3.6%; branch 3 at q = (0, 0, 1/3), ×2, 30 cm⁻¹, 5.0 km/s, 30 ps, 3.4%; branch 2 at q = (1/19, 0, 1/3), ×6, 22 cm⁻¹, 2.6 km/s, 39 ps, 2.6%; branch 3 at q = (0, 1/19, 1/3), ×6, 40 cm⁻¹, 4.8 km/s, 10 ps, 2.4%; branch 1 at q = (0, 1/19, 1/3), ×6, 22 cm⁻¹, 2.7 km/s, 30 ps, 2.2%; branch 1 at q = (1/19, 0, 1/3), ×6, 22 cm⁻¹, 2.6 km/s, 21 ps, 1.5%; branch 1 at q = (1/19, 1/19, 0), ×6, 25 cm⁻¹, 2.6 km/s, 26 ps, 1.5%; branch 2 at q = (1/19, 0, 0), ×6, 15 cm⁻¹, 2.8 km/s, 18 ps, 1.4%. The modes nearest Γ also stand for the longer waves that the mesh misses, so their shares, and those of the lowest frequencies, depend on the mesh. The four-phonon rates are sampled at random, so the lifetime and share of a mode that is scattered mostly that way can be far off.", "It would be 25% higher without four-phonon scattering, the same with one isotope of each element, and 1% lower by relaxation times, which treat every collision as resisting the flow. Tunnelling between modes gives 15% of it, or 0.30 W/(m K), which is left out of the shares of the heat above. Our own correction for the longest sound waves, which phono3py's mesh samples poorly, gives 7% of the conductivity. In grains of 100 nm, whose walls scatter every phonon, it is 1.69 W/(m K), or 87% as much. Of the heat in those grains, tunnelling aside, half is carried below 78 cm⁻¹ and nine tenths below 325, and the lowest three branches carry 62%. With the bulk crystal's tunnelling, the conductivity within such a grain is 1.72 W/(m K) along a, 1.72 along b and 1.63 along c. Tunnelling isn't calculated again for the mean values without four-phonon scattering, with one isotope of each element and in grains, but is held at 0.30 W/(m K).", "By the fitted force constants, the lowest optical mode at Γ is 77 cm⁻¹, moving the atoms mostly perpendicular to c, with 50% of its kinetic energy on Sr and 45% on Ba; and the lowest mode of the waves that double the cell, at q = (0, 0, 3/2), is 52 cm⁻¹, moving the atoms mostly perpendicular to c, with 99% of its kinetic energy on Ba.", "At 600 K its phonons are strongly damped. Heat then also shifts their frequencies, which is left out, and can change the value by a third or more.", "A separate calculation of its harmonic spectrum, by frozen waves, found no imaginary mode at its own wavevectors.", "The remaining notes are on the crystal's structure and ground state.", "Learned potentials relaxed some other structures of this formula and put them higher, and DFT didn't calculate them, so one may still be lower."]}, "run_times": {"this_property": ["Drawing of randomly displaced supercells: 1 s on 4 vCPUs (AMD EPYC).", "r²SCAN single point, 110 runs: from 5 s (24 atoms, 4 k-points) to 21 s (32 atoms, 2×2×2 k-mesh) on 4 vCPUs (AMD EPYC), summing to 21 min.", "r²SCAN single point, 2 runs (32 atoms, 18 k-points): 9 to 12 s each on 16 vCPUs (AMD EPYC).", "r²SCAN DFPT permittivity and Born charges with their ground state (4 atoms, 108 k-points, further k-points of its own for the field's response): 5 s on 4 vCPUs (AMD EPYC 9R45).", "phono3py and FourPhonon, phonon Boltzmann transport with three-phonon scattering and randomly sampled four-phonon processes, after a fit of force constants to given forces (4 atoms, 3,249 three-phonon q-points): 2.0 min on 16 vCPUs (Intel Xeon).", "Together these used 2.0 vCPU-hours."]}}